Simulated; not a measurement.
{"formula": "Ra2RhNbO6", "space_group": "Fm-3m", "property": "refractive index and optical absorption", "method": {"name": "r²SCAN by independent particles, moved to HSE06's gap, without excitons, local fields, phonons or spin–orbit coupling", "program": "dft"}, "notes": ["If this gap lies between the filled and the empty d levels of Rh, excitations within that shell can absorb light far below it.", "The onsets share the error of HSE06's gap. In our tests on 13 compounds of Ru, Rh or Os without moments, to which it gave under 2.3 eV, HSE06's gap was always wider than the measured one, by 0.35 eV on average.", "The remaining notes are on the crystal's structure and ground state.", "Nearly all the compounds of Ra from which the hull is built are copies of like elements' compounds, so a missing competing phase is likelier than usual.", "In our tests on compounds of Rh, Ir, Pd, Pt or Au with oxygen or a halogen, the gap in r²SCAN was typically 30 to 50% narrower than HSE06's, which may itself be too wide."], "caution": "Some of these results are doubtful; see the notes after them.", "values": {"refractive_index_at_long_wavelengths": 2.38, "electronic_permittivity": 5.66, "refractive_index_at_589_nm": 2.48, "abbe_number": null, "onset_of_direct_absorption_at_1_per_μm_eV": 3.01, "onset_above_band_gap_eV": 0.34, "onset_of_direct_absorption_at_10_per_μm_eV": 3.97, "direct_absorption_at_589_nm_per_μm": 0, "efficiency_of_an_ideal_solar_cell_0.5_μm_thick_by_direct_absorption_percent": 5.0}, "structure": {"cell": {"a": 8.201}, "sites": [["Ra", "8c", 0.25, 0.25, 0.25], ["Rh", "4a", 0, 0, 0], ["Nb", "4b", 0.5, 0.5, 0.5], ["O", "24e", 0.2552, 0, 0]], "relaxed_in": "r²SCAN", "starting_structure": "a guess, made by putting other elements into another crystal's structure, with its cell estimated from like compounds, by learned potentials and a fit to DFT's volumes"}, "ground_state": {"method": "r²SCAN", "program": "dft", "energy_above_hull_meV_per_atom": 0, "magnetic_order": "none"}, "notes_on_the_results": {"notes": ["The shift to HSE06's gap, of 1.44 eV, is probably set by d or f levels. It would then be false for the other transitions, and this spectrum far from the real one.", "Every transition is moved up by 1.44 eV, which makes the least direct gap 2.67 eV, as in HSE06. That is also its band gap.", "The transition across r²SCAN's least direct gap, at X, is forbidden or nearly so: its Kane energy 2|p|²/m is under 0.01 eV. The first transition at that point whose mean Kane energy is 1 eV or more lies 2.07 eV higher.", "Direct absorption that is under 1 per μm, but can still matter in a thick piece, begins at the least direct gap of 2.67 eV.", "Up to 10 eV, the mean ε₂, smoothed by 0.1 eV, has peaks of 1.6 at 4.0 eV, 14 at 4.9 eV and 11 at 6.7 eV.", "The index rises by 0.0897 from 656 to 486 nm, for an Abbe number of 16.5, which doesn't count, since the crystal absorbs at or near those wavelengths.", "Sunlight (AM1.5G) offers 4.3 mA/cm² above the band gap of 2.67 eV, of which a film 500 nm thick on a mirror, with no reflection at its front, absorbs 2.3. With only the radiative loss of a perfect absorber with that gap, a film's efficiency would be 5.0%. That is as uncertain as the absorption near the edge.", "The shift exceeds the gap that it corrects, so the strength of the absorption near the edge is uncertain.", "Spin–orbit coupling, which is left out, narrows the least direct gap by 0.06 eV, and may move the onsets by as much."], "on_the_method": {"known_error": "In our test on pyrite, in which so large a shift was set by d levels, this method put the edge of absorption over 1 eV too high."}}, "run_times": {"this_property": ["HSE06 single point with band energies (10 atoms, 5×5×5 k-mesh, bands at 3 k-points): 21 s on 16 vCPUs (Intel Xeon).", "r²SCAN single point with independent-particle optics, 2 runs (10 atoms, 5×5×5 k-mesh): 10 s (1 k-point for the optics, 34 empty bands) and 76 s (51 empty bands, k·p interpolation between the k-points) on 4 vCPUs (Intel Xeon).", "Together these used 11 vCPU-minutes."]}}